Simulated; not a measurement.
{"formula": "Sc2(CN2)3", "space_group": "R-3c", "property": "band gap", "method": {"name": "HSE06, without phonons or spin–orbit coupling, but for the values that name the coupling", "program": "dft"}, "notes": ["HSE06's band edges were sought on its k-mesh, at points where the ground state's bands lie at or near their edges, and where its own levels pointed to a narrower gap. So a place that symmetry doesn't fix is usually taken from those bands, and is only rough.", "Coordinates of k are in the reciprocal axes of the conventional cell."], "structure": {"cell": {"a": 5.959, "c": 28.959}, "sites": [["Sc", "12c", 0, 0, 0.1649], ["C", "18e", 0.3026, 0, 0.25], ["N", "36f", 0.0011, 0.4022, 0.957]], "relaxed_in": "r²SCAN", "starting_structure": "a calculated one from the Materials Project"}, "values": {"band_gap_eV": 4.67, "gap_type": "indirect", "valence_top_at": "near k = (0, 0, 0.76)", "conduction_bottom_at": "near k = (0.24, 0, 0.67)", "least_direct_gap_eV": 4.71, "least_direct_gap_at": "near k = (0.1, 0.25, 0.87)", "band_gap_with_spin_orbit_eV": 4.67}, "ground_state": {"method": "r²SCAN", "program": "dft", "energy_above_hull_meV_per_atom": 0, "band_gap_eV": 3.68, "magnetic_order": "none"}, "notes_on_the_results": {"notes": ["At their nearest, the two edges' k-points lie 0.29 Å⁻¹ apart.", "Spin–orbit coupling doesn't change the gap in r²SCAN on this structure, and so is taken not to change HSE06's."], "on_the_method": {"known_error": "In our tests on crystals other than halides to which it gave 4 to 6 eV, HSE06 missed 14 measured band gaps by 0.4 eV on average, nearly always too narrow, and 28 edges of absorption by as much, either way."}}, "run_times": {"this_property": ["HSE06 single point with band energies (22 atoms, 25 k-points, bands at 6 k-points): 50 s on 16 vCPUs (AMD EPYC).", "r²SCAN+SOC single point with band energies (22 atoms, 32 k-points, with a search for the band edges): 2.4 min on 16 vCPUs (AMD EPYC).", "Together these used 52 vCPU-minutes.", "Of these, the runs added for a study of the band edges with spin–orbit coupling used 39 vCPU-minutes."]}}